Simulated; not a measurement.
{"formula": "Cs2Ag2MgBr6", "space_group": "R-3m", "property": "electric field gradients and quadrupole couplings", "method": {"name": "r²SCAN+rVV10", "program": "dft", "known_error": "In our tests on 74 crystals, 83 quadrupole couplings of various elements lay typically 10% from the measured ones, and within 25% four times in five, though small ones can be far off."}, "notes": ["The gradients are for atoms at rest. Vzz is the tensor's principal value of largest size. A coupling is the size of eQVzz/h, for the isotope's tabulated quadrupole moment Q (Stone, IAEA, INDC(NDS)-0833, 2021).", "The remaining notes are on the crystal's structure and ground state.", "r²SCAN+rVV10 puts Cu's and Ag's filled d levels too high, so such a compound's gap is typically 1 to 2 eV too narrow, and can close."], "structure": {"cell": {"a": 8.053, "c": 19.495}, "sites": [["Cs", "6c", 0, 0, 0.241], ["Ag", "6c", 0, 0, 0.4263], ["Mg", "3a", 0, 0, 0], ["Br", "18h", 0.1494, 0.8506, 0.0849]], "relaxed_in": "r²SCAN+rVV10", "starting_structure": "a calculated one from the Alexandria database"}, "values": {"sites": {"Cs": {"Vzz_1e21_V_per_m2": 0.92, "asymmetry": 0.0, "isotope": "133Cs", "quadrupole_coupling_size_MHz": 0.077, "highest_NQR_line_MHz": 0.016}, "Ag": {"Vzz_1e21_V_per_m2": 17.7, "asymmetry": 0.0}, "Mg": {"Vzz_1e21_V_per_m2": -0.122, "asymmetry": 0.0, "isotope": "25Mg", "quadrupole_coupling_size_MHz": 0.586, "highest_NQR_line_MHz": 0.176}, "Br": {"Vzz_1e21_V_per_m2": 21.3, "asymmetry": 0.29, "Vzz_axis": "towards a neighbouring Ag", "isotope": "79Br", "quadrupole_coupling_size_MHz": 159, "highest_NQR_line_MHz": 80.8}}}, "ground_state": {"method": "r²SCAN+rVV10", "program": "dft", "energy_above_hull_meV_per_atom": 74, "magnetic_order": "none"}, "notes_on_the_results": {"notes": ["By Löwdin's projections, Br's p orbital along the axis of Vzz holds 1.78 electrons, and the two across it 1.90 each on average. These counts move charge from anions to cations, so they compare only between sites with like neighbours, and to about 0.03 electron. In our tests an imbalance of under 0.2 electron followed the gradient poorly."]}, "run_times": {"this_property": ["r²SCAN+rVV10 single point with electric field gradients (11 atoms, 5×5×5 k-mesh): 26 s on 4 vCPUs (Intel Xeon).", "r²SCAN+rVV10 single point (11 atoms, 5×5×5 k-mesh): 28 s on 4 vCPUs (Intel Xeon).", "Together these used 3.6 vCPU-minutes."]}}